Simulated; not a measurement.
{"formula": "TaRhAu2", "space_group": "I-4m2", "property": "optical response and colour of a metal", "method": {"name": "r²SCAN", "program": "dft", "known_error": "In our tests on 21 metals, its reflectance near 633 nm missed the measured one by 4 percentage points in the median, but by 19 to 28 in copper, TiN and AuAl₂, and in an earlier test by 38 in VN."}, "notes": ["The spectrum is that of independent particles, without local fields or spin–orbit coupling. The free electrons' damping isn't calculated, but taken as 0.1 eV. The transitions between bands are smeared by 0.1 eV, and their lifetimes, which would smooth peaks and dips, are left out.", "A reflectance is a flat surface's at normal incidence, and the colour is that of its mirror reflection in daylight. They and ε are means over polarisations. The film is free-standing and has that mean ε, and the sunlight is AM1.5G. The sphere is far smaller than the wavelength, and a value for a range is a mean over photon energy. The dip is the lowest clear local minimum from 390 to 750 nm, and its place is only rough.", "r²SCAN puts the filled d bands of Au too high, so any transitions from them begin too low, in a true metal by some tenths of an eV.", "The lowest plasmon is taken as the first energy at which ε₁ rises through zero with an ε₂ under 2, or under 5 if that zero is sharp. The strongest peak of energy loss can lie far higher. Over 8 eV ε₁ often grazes zero, so the plasmon can be many eV wide, and another zero could have counted. Its energy hasn't been tested against measurement."], "structure": {"cell": {"a": 3.991, "c": 8.094}, "sites": [["Ta", "2a", 0, 0, 0], ["Rh", "2c", 0, 0.5, 0.25], ["Au", "2b", 0, 0, 0.5], ["Au", "2d", 0, 0.5, 0.75]], "relaxed_in": "r²SCAN", "starting_structure": "a calculated one from the Alexandria database"}, "values": {"unscreened_plasma_energy_of_free_electrons_eV": 3.52, "least_unscreened_plasma_energy_over_polarisations_eV": 2.5, "polarisation_of_plasmon_and_onset": "across c", "lowest_plasmon_eV": 12.93, "interband_onset_eV": null, "reflectance_percent": {"450 nm": 52, "550 nm": 55, "633 nm": 52, "650 nm": 51}, "permittivity_at_633_nm": {"ε1": 16, "ε2": 24}, "dip_in_reflectance": {"wavelength_nm": 700, "reflectance_percent": 49}, "interband_ε2": {"0.5 eV": 37, "0.75 eV": 26, "1 eV": 24, "1.25 eV": 28, "1.5 eV": 23, "2 eV": 25, "3 eV": 23, "5 eV": 9.5}, "colour_CIELAB": {"L*": 78, "a*": -3, "b*": 2, "C*": 3}, "sunlight_absorbed_by_an_opaque_piece_percent": 46, "daylight_through_a_10_nm_film_percent": 16, "width_of_hyperbolic_range_eV": 0.0, "absorption_of_a_small_sphere_in_water_um2_per_um3": {"400 to 700 nm": 8.6, "700 to 1350 nm": 4.0}, "mean_interband_ε2_from_800_to_2500_nm": 27}, "ground_state": {"method": "r²SCAN", "program": "dft", "energy_above_hull_meV_per_atom": 78, "magnetic_order": "none"}, "notes_on_the_results": {"notes": ["The free electrons' plasma energy is 3.52 eV (3.9 across c and 2.5 along c). The plasmon is given for light polarised across c, where the crystal conducts best. That polarisation's ε₁ first rises through zero at 0.64 eV, but with an ε₂ of 31 that is too damped to count as a plasmon. The lowest zero that is sharp, or has little loss, is the plasmon at 12.93 eV.", "Up to 8 eV, the mean ε₂ of the transitions between bands has a local peak of 29 at 2.3 eV. For light polarised across c, the ε₂ of the transitions between bands is already over 1 at 0.3 eV, the lowest energy that is looked at, so no onset is given. A clear window, in which it stays under 1 just above the plasmon, is looked for only where the plasmon lies under 5 eV.", "At 633 nm, depending on the polarisation, it reflects 51% across c and 54% along c, a contrast of 3 points.", "The absorption of a small sphere of it in water has no strong, clear peak between 0.5 and 5 eV, but rises to 51 μm² per μm³ by 5 eV. The sphere's plasmon needs ε₁ near −3.5 and a small ε₂.", "From 3.45 eV to 3.91 eV, ε₁ is negative for one polarisation and positive for another, and that is the widest of several such stretches. But to count as hyperbolic it has to be larger in size than ε₂ in both, and no such range is 0.05 eV wide. Within that stretch it comes nearest at 3.78 eV, where ε is −4.7 + 20i across c and 7.0 + 29i along c."]}, "run_times": {"this_property": ["r²SCAN single point with independent-particle optics (4 atoms, 972 k-points, 486-point k-mesh for the optics, 66 bands, k·p interpolation between the k-points): 42 s on 4 vCPUs (Intel Xeon)."]}}